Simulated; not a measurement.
{"formula": "WSb2O6", "space_group": "Aea2", "property": "spin–orbit splittings at the band edges", "method": {"name": "r²SCAN with spin–orbit coupling", "program": "dft", "known_error": "In our tests on 11 semiconductors with no atom heavier than tellurium, r²SCAN's split-off energies were typically 5% under the measured ones (in Carrier and Wei, arXiv:cond-mat/0403409), while its gaps are usually too narrow, and its spin splittings have had only one test against measurement (Sakano et al., arXiv:1205.3005)."}, "notes": ["The bands, and so the gap, were made self-consistent with spin–orbit coupling, with no atom moved.", "Coordinates of k are in the reciprocal axes of the conventional cell.", "The remaining notes are on the crystal's structure and ground state.", "The gap in r²SCAN is typically 20 to 30% too narrow, by our tests."], "caution": "The crystal's structure or ground state is in some doubt; see the notes after the results.", "structure": {"cell": {"a": 5.105, "b": 18.232, "c": 5.513}, "sites": [["W", "4a", 0, 0, 0], ["Sb", "8b", 0.0586, 0.1672, 0.466], ["O", "8b", 0.1439, 0.0938, 0.0595], ["O", "8b", 0.1773, 0.2197, 0.7678], ["O", "8b", 0.2471, 0.4708, 0.2899]], "relaxed_in": "r²SCAN", "starting_structure": "a guess, made by putting other elements into another crystal's structure, and relaxing or resizing it with learned potentials"}, "values": {"r²SCAN_gap_without_the_coupling_eV": 2.03, "r²SCAN_gap_with_the_coupling_eV": 1.96, "valence_top_at": "Γ", "conduction_bottom_at": "near k = (0.12, 1, 0)", "valence_spin_splitting_meV": 0, "valence_spin_splitting_coefficient_α_eV_Å": "under 0.05", "conduction_spin_splitting_meV": 130, "conduction_spin_splitting_coefficient_α_eV_Å": 0.5}, "measured": ["Measured on Sb2WO6 (P-1): band gap 2.42 eV (nanostructure, UV-vis absorption edge of a suspension)."], "ground_state": {"method": "r²SCAN", "program": "dft", "energy_above_hull_meV_per_atom": 23, "magnetic_order": "none"}, "notes_on_the_results": {"notes": ["Without the coupling, neither edge is a threefold level that lies clear of the other bands, so no split-off energy is given.", "Spins at the valence edge: the band's two branches lie within 1 meV of each other. Near Γ they have no splitting that is linear in k, or one with a coefficient under 0.05 eV Å. The fit gives about 0.013, which is too small to be resolved here.", "Spins at the conduction edge: the band's two branches lie 135 meV apart. The edge lies 0.154 Å⁻¹ from the zone-boundary point k = (0, 1, 0), where time reversal makes them meet, and 54 meV lower than the band there. Near that point they part by 2αk, with a linear coefficient α of 0.50 eV Å along [1 0 0] and next to nothing across it. The spins keep mostly to one axis, along [0 1 0]. Their component along it makes up 99% of their squared length, with each direction of k weighted by its splitting squared. Rashba's pattern makes up 43% of the spins' squared length, with the same weights.", "The remaining notes are on the crystal's structure and ground state.", "The crystal lies 23 meV per atom above another structure of this formula, in space group P-1."]}, "run_times": {"this_property": ["r²SCAN+SOC single point with band energies (18 atoms, 36 k-points, with a search for the band edges over many further k-points): 55 s on 16 vCPUs (AMD EPYC)."]}}